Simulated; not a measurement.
{"formula": "C9H14Br4", "space_group": "P-1", "property": "Bader charges", "method": {"name": "r²SCAN+rVV10, with Bader's analysis of the density", "program": "our DFT code", "known_error": "In our tests on over 100 crystals, our DFT code's and VASP's mean charges of an element differed by 0.01 e in the median, and by about 0.3 e at most, in perchlorates, where our DFT code's match a calculation with all the electrons."}, "notes": ["Sites are numbered by element in the order of the structure's list, and are given only where an element's atoms differ by 0.05 e or more.", "A Bader charge is not an oxidation state: in a salt it's usually smaller, and in an alloy it also counts how the atoms share the space.", "Our own script averages the atoms' charges, and gives any maximum of the density on a bond between two like atoms of a non-metal or metalloid to those atoms.", "The remaining notes are on the crystal's structure and ground state.", "In a crystal of molecules, the gap in r²SCAN+rVV10 was typically 35 to 45% narrower than by G₀W₀ in our tests."], "values": {"mean_charges_e": {"C": 0.02, "H": 0.02, "Br": -0.1}, "charges_of_unlike_sites_e": {"C1": 0.0, "C2": 0.0, "C3": 0.03, "C4": 0.02, "C5": -0.03, "C6": 0.06, "C7": 0.02, "C8": 0.0, "C9": 0.03, "H1": 0.03, "H2": 0.03, "H3": 0.01, "H4": 0.03, "H5": 0.06, "H6": 0.02, "H7": 0.05, "H8": 0.02, "H9": 0.0, "H10": 0.02, "H11": -0.01, "H12": 0.01, "H13": 0.01, "H14": 0.02, "Br1": -0.07, "Br2": -0.22, "Br3": -0.05, "Br4": -0.07}, "mean_basin_volumes_Å3": {"C": 7.8, "H": 6.2, "Br": 33.8}}, "structure": {"cell": {"a": 7.52, "b": 8.862, "c": 9.389, "alpha": 88.62, "beta": 78.05, "gamma": 72.77}, "sites": [["C", "2i", 0.06, 0.4067, 0.1916], ["C", "2i", 0.0918, 0.1128, 0.1318], ["C", "2i", 0.1276, 0.2682, 0.0828], ["C", "2i", 0.1349, 0.3881, 0.3311], ["C", "2i", 0.1875, 0.8567, 0.26], ["C", "2i", 0.1982, 0.0261, 0.2476], ["C", "2i", 0.3533, 0.325, 0.3041], ["C", "2i", 0.4069, 0.0294, 0.223], ["C", "2i", 0.4393, 0.1482, 0.3228], ["H", "2i", 0.0611, 0.8663, 0.8292], ["H", "2i", 0.0617, 0.3038, -0.0107], ["H", "2i", 0.0702, 0.3134, 0.4056], ["H", "2i", 0.0881, 0.5048, 0.3856], ["H", "2i", 0.089, 0.509, 0.1357], ["H", "2i", 0.1339, 0.0345, 0.0343], ["H", "2i", 0.1224, 0.08, 0.3554], ["H", "2i", 0.2797, 0.2508, 0.0405], ["H", "2i", 0.3897, 0.1211, 0.436], ["H", "2i", 0.3997, 0.3873, 0.3818], ["H", "2i", 0.4158, 0.3586, 0.1965], ["H", "2i", 0.4066, 0.8745, 0.6918], ["H", "2i", 0.4566, 0.0512, 0.1087], ["H", "2i", 0.498, 0.9125, 0.2421], ["Br", "2i", 0.0767, 0.1513, 0.7069], ["Br", "2i", 0.2256, 0.5227, 0.7549], ["Br", "2i", 0.2884, 0.7565, 0.427], ["Br", "2i", 0.3287, 0.7264, 0.0822]], "relaxed_in": "r²SCAN+rVV10", "starting_structure": "a measured one from the Crystallography Open Database"}, "ground_state": {"method": "r²SCAN+rVV10", "program": "our DFT code", "energy_above_hull_meV_per_atom": 89, "magnetic_order": "none"}, "run_times": {"this_property": ["Our DFT code, r²SCAN+rVV10 single point with Bader charges (54 atoms, 75 k-points): 52 s on 16 vCPUs (Intel Xeon)."]}}